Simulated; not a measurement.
{"formula": "Fe7Ir", "space_group": "Im-3m", "property": "phonon spectrum", "method": {"name": "harmonic phonons by finite displacements in r²SCAN", "program": "The DFT code for the forces and phonopy 4.13 for the interpolation, with our own scripts for the force constants and sums", "known_error": "In our tests on crystals that r²SCAN makes magnetic metals, the highest optical frequency at Γ, without any longitudinal shift, was typically 4% from the measured one and at worst 19% (12 crystals), but it gave a stable ferromagnet (hcp Co) a large imaginary mode in two programs."}, "notes": ["The force constants are from frozen waves at 5 distinct wavevectors, on a superlattice that is at least 11 Å across.", "The electrons are smeared by 0.15 eV, which weakens any anomaly that comes from the Fermi surface.", "The sums over the modes are given whether or not the crystal survives to each temperature, and leave out anharmonicity, thermal expansion, the electrons' part and the spins' part.", "The k-points can move a metal's low modes far: in our tests a denser mesh raised one by half in one metal, and made a large imaginary one real in another.", "An instability that the Fermi surface causes between the calculated wavevectors could be missed, as could a weak one to a uniform strain.", "The Debye temperature is that of a Debye spectrum with the same mean frequency, and can lie far from the usual one, which rests on the sound waves.", "The dispersion's lines are in the reciprocal axes of the conventional cell, and run from Γ up to the wave that doubles the primitive cell. A point with * is interpolated, which is least sure for the lowest branches, and can make a real mode imaginary.", "The values leave out spin–orbit coupling.", "The remaining notes are on the crystal's structure and ground state.", "The magnetic orders were compared without spin–orbit coupling, which is strong on Ir, and can change which is lowest.", "r²SCAN can give a metal moments that are too large, or that the real one lacks, and can choose the wrong order."], "structure": {"cell": {"a": 5.806}, "sites": [["Fe", "6b", 0, 0.5, 0.5], ["Fe", "8c", 0.25, 0.25, 0.25], ["Ir", "2a", 0, 0, 0]], "relaxed_in": "r²SCAN", "starting_structure": "a calculated one, made by putting other elements into a structure from the Materials Project or the Crystallography Open Database and relaxing it with the learned potential PET-OMat"}, "values": {"has_imaginary_modes": false, "highest_frequency_cm-1": 316, "optical_frequencies_at_gamma_cm-1": [141, 141, 141, 157, 157, 157, 210, 210, 210, 222, 222, 238, 283, 283, 283, 287, 287, 287, 310, 310, 310], "frequencies_at_zone_boundary_cm-1": {"N": [85, 110, 110, 142, 153, 160, 165, 174, 178, 209, 210, 211, 214, 214, 231, 241, 257, 270, 276, 278, 283, 290, 296, 301], "H": [147, 147, 147, 174, 174, 174, 182, 182, 182, 207, 207, 207, 220, 220, 220, 236, 236, 236, 244, 244, 265, 265, 265, 316]}, "dispersion_cm-1": {"(ζ, 0, 0)": {"ζ = 0": [0, 0, 0, 141, 141, 141, 157, 157, 157, 210, 210, 210, 222, 222, 238, 283, 283, 283, 287, 287, 287, 310, 310, 310], "ζ = 1/4*": [45, 45, 71, 145, 145, 145, 157, 163, 163, 207, 207, 212, 215, 218, 241, 278, 278, 280, 280, 280, 283, 305, 305, 308], "ζ = 1/2": [89, 89, 131, 153, 153, 160, 160, 177, 177, 197, 202, 202, 210, 214, 250, 260, 260, 264, 264, 269, 273, 292, 292, 308], "ζ = 3/4*": [130, 130, 146, 161, 161, 172, 181, 186, 186, 203, 204, 204, 207, 220, 234, 234, 246, 246, 254, 259, 260, 275, 275, 313], "ζ = 1": [147, 147, 147, 174, 174, 174, 182, 182, 182, 207, 207, 207, 220, 220, 220, 236, 236, 236, 244, 244, 265, 265, 265, 316]}, "(ζ, ζ, 0)": {"ζ = 0": [0, 0, 0, 141, 141, 141, 157, 157, 157, 210, 210, 210, 222, 222, 238, 283, 283, 283, 287, 287, 287, 310, 310, 310], "ζ = 1/8*": [19, 32, 56, 140, 143, 146, 157, 160, 160, 208, 210, 210, 219, 220, 239, 280, 281, 281, 282, 284, 287, 308, 308, 309], "ζ = 1/4*": [42, 63, 109, 134, 147, 156, 159, 167, 168, 194, 209, 211, 214, 220, 243, 266, 271, 276, 276, 279, 287, 301, 303, 306], "ζ = 3/8*": [68, 92, 122, 148, 148, 154, 172, 174, 174, 180, 208, 211, 213, 226, 243, 245, 261, 271, 273, 277, 288, 292, 299, 303], "ζ = 1/2": [85, 110, 110, 142, 153, 160, 165, 174, 178, 209, 210, 211, 214, 214, 231, 241, 257, 270, 276, 278, 283, 290, 296, 301]}, "(ζ, ζ, ζ)": {"ζ = 0": [0, 0, 0, 141, 141, 141, 157, 157, 157, 210, 210, 210, 222, 222, 238, 283, 283, 283, 287, 287, 287, 310, 310, 310], "ζ = 1/4*": [65, 65, 129, 140, 140, 156, 167, 168, 168, 193, 193, 204, 225, 225, 244, 262, 269, 269, 276, 280, 280, 300, 300, 301], "ζ = 1/2": [127, 127, 127, 147, 147, 147, 156, 156, 180, 180, 180, 230, 244, 244, 244, 250, 250, 250, 270, 270, 279, 282, 282, 282], "ζ = 3/4*": [114, 135, 135, 143, 143, 152, 179, 180, 180, 201, 201, 221, 221, 228, 228, 239, 239, 254, 264, 264, 277, 283, 283, 306], "ζ = 1": [147, 147, 147, 174, 174, 174, 182, 182, 182, 207, 207, 207, 220, 220, 220, 236, 236, 236, 244, 244, 265, 265, 265, 316]}}, "density_of_states": {"bin_width_cm-1": 20, "percent_of_modes": [0, 0, 1, 1, 2, 3, 5, 12, 10, 8, 11, 8, 9, 15, 10, 5]}, "mean_frequency_cm-1": 210, "mean_frequency_by_element_cm-1": {"Fe": 219, "Ir": 147}, "debye_temperature_of_the_mean_frequency_K": 403, "widest_gap_cm-1": 0, "zero_point_energy_meV_per_atom": 39.1, "vibrational_free_energy_meV_per_atom": {"50 K": 39, "100 K": 37, "200 K": 24, "298 K": 0, "600 K": -113, "1000 K": -323}, "vibrational_entropy_J_per_K_mol_atoms": {"50 K": 1.3, "100 K": 6.7, "200 K": 18.4, "298 K": 27.1, "600 K": 43.7, "1000 K": 56.3}, "isochoric_heat_capacity_J_per_K_mol_atoms": {"50 K": 3.7, "100 K": 12.5, "200 K": 20.5, "298 K": 22.8, "600 K": 24.4, "1000 K": 24.7}, "isochoric_specific_heat_at_298_K_J_per_g_K": 0.312, "mean_on_site_force_constant_N_per_m": {"Fe": 169, "Ir": 280}, "rms_displacement_along_one_axis_at_298_K_Å": {"Fe": 0.067, "Ir": 0.056}, "rms_displacement_along_one_axis_at_0_K_Å": {"Fe": 0.039, "Ir": 0.026}}, "ground_state": {"method": "r²SCAN", "program": "dft", "energy_above_hull_meV_per_atom": 0, "magnetic_order": "ferromagnetic"}, "notes_on_the_results": {"notes": ["The zone's boundary is listed only where a wave doubles the cell. The softest mode there has 61% of its kinetic energy on Ir and 39% on Fe, and moves the atoms mostly across the wavevector. Ir moves furthest.", "The spectrum has no gap wider than 6 cm⁻¹.", "The forces are those of its calculated ferromagnetic order at 0 K."]}, "run_times": {"this_property": ["r²SCAN single point (8 atoms, 864 k-points, spin-polarised): 35 s on 4 vCPUs (Intel Xeon).", "r²SCAN single point, 14 runs (spin-polarised): from 39 s (8 atoms, 864 k-points) to 15 min (32 atoms, 216 k-points) on 16 vCPUs, summing to 64 min.", "phonopy, phonon spectrum and thermal properties from given force constants (8 atoms): 1 s on 4 vCPUs (AMD EPYC).", "phonopy, phonon density of states from given force constants (8 atoms): 2 s on 4 vCPUs (AMD EPYC).", "phonopy, phonon dispersion from given force constants (8 atoms): 1 s on 4 vCPUs (AMD EPYC).", "Together these used 17 vCPU-hours."]}}